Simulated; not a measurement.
{"formula": "Yb2RhOsO6", "space_group": "C2/m", "property": "relaxed structure and formation energy", "method": {"name": "r²SCAN", "program": "our DFT code", "known_error": "On oxides and halides in our tests, it missed measured formation enthalpies by 0.07 eV per atom and volumes by 1% on average. Its competing phases and elements may have used any of our builds. Put on one zero, their energies agreed within 0.13 meV per atom in nine of ten, but about one magnetic run in fifty ended in another state."}, "notes": ["A learned potential took the relaxation's first steps, and DFT finished it. No distortion of lower symmetry was looked for, except any that an order of spins or orbitals brings, so the crystal may be unstable against one.", "The values with spin–orbit coupling rest on a further run, with no atom moved and the spins started along c. All the others leave it out. In our tests on six compounds, our DFT code and VASP differed by 0.01 eV per atom on average in the coupling's effect on the formation energy.", "The hull is built from a list of measured and predicted phases of these elements, in the same method. Most of those were relaxed by a learned potential and then loosely by DFT, which in a few left the potential's cell as it was.", "In our tests the cohesive energies of 22 transition metals missed by 0.4 eV per atom on average, and a compound carries its elements' errors in proportion.", "The states at the Fermi level are averaged over about 0.1 eV.", "A label such as O1 counts that element's sites, in the structure's order.", "The formation energy is relative to fcc Yb, fcc Rh, hcp Os and O₂ molecules.", "Our list of phases has no other structure of this formula, so none was compared.", "r²SCAN binds trivalent Yb too weakly, by about 0.6 eV for each Yb atom beyond its usual error, and divalent YbCl₂ by 0.4, in our tests against measurement. It also puts Yb's filled 4f levels too high, which narrows the gap of a compound of divalent Yb or closes it.", "The magnetic orders were compared without spin–orbit coupling, which is strong on Os, and can change which is lowest.", "r²SCAN can give a metal moments that are too large, or that the real one lacks, and can choose the wrong order."], "caution": "Some of these results are doubtful; see the notes after them.", "values": {"formation_energy_eV_per_atom": -2.097, "energy_above_hull_meV_per_atom": 146, "cohesive_energy_eV_per_atom": 5.56, "band_gap_eV": 0.0, "states_at_fermi_level_per_eV_per_atom": 0.9, "unenhanced_sommerfeld_coefficient_mJ_per_K2_per_mol_of_atoms": 2.11, "density_g_per_cm3": 10.44, "volume_Å3_per_atom": 11.69, "magnetic_order": "ferromagnetic", "kind_of_order_is_decided_in_this_method": true, "net_moment_μB_per_formula_unit": 3.0, "formation_energy_with_spin_orbit_eV_per_atom": -2.114, "band_gap_with_spin_orbit_eV": 0.0, "states_at_fermi_level_with_spin_orbit_per_eV_per_atom": 0.95, "dimensions_of_bonding": 3, "is_polar": false, "nearest_neighbours_Å": {"Os–O": 1.98, "Rh–O": 2.04, "Yb–O": 2.23}, "neighbours": {"Yb": "7 O (5 at 2.23 to 2.31 and 2 at 2.82 Å) [5 more O at 3.21 to 3.29 Å]", "Rh": "6 O (4 at 2.04 and 2 at 2.11 Å) [RhO₆ octahedron, angles 82 to 98°]", "Os": "6 O (4 at 1.98 and 2 at 2.04 Å) [OsO₆ octahedron, angles 86 to 94°]", "O1": "1 Os at 2.04 Å, 1 Rh at 2.11 Å and 3 Yb (1 at 2.23 and 2 at 2.82 Å)", "O2": "1 Os at 1.98 Å, 1 Rh at 2.04 Å and 2 Yb at 2.29 and 2.31 Å"}, "shortest_distances_of_other_pairs_Å": {"Yb–Os": 3.24, "Yb–Rh": 3.29, "Yb–Yb": 3.66, "Rh–Os": 3.86}, "lowest_mixture_of_other_formulas": [{"formula": "Yb3OsO7", "space_group": "Cmcm", "share_of_atoms": 0.733, "formation_energy_eV_per_atom": -2.756, "structure_is_by_analogy": true}, {"formula": "RhOsO4", "space_group": "Cmmm", "share_of_atoms": 0.2, "formation_energy_eV_per_atom": -1.113, "structure_is_from": "OQMD"}, {"formula": "Rh", "share_of_atoms": 0.067}], "energy_above_that_mixture_meV_per_atom": 146}, "structure": {"cell": {"a": 9.522, "b": 5.406, "c": 5.506, "beta": 124.41}, "sites": [["Yb", "4i", 0.2502, 0, 0.7245], ["Rh", "2a", 0, 0, 0], ["Os", "2d", 0, 0.5, 0.5], ["O", "4i", 0.2564, 0, 0.1348], ["O", "8j", 0.0732, 0.2489, 0.3308]], "relaxed_in": "r²SCAN", "before_relaxation": {"source": "a calculated one from the Alexandria database", "space_group": "C2/m", "cell": {"a": 9.464, "b": 5.436, "c": 5.526, "beta": 125.12}, "sites": [["Yb", "4i", 0.2502, 0, 0.7264], ["Rh", "2a", 0, 0, 0], ["Os", "2d", 0, 0.5, 0.5], ["O", "4i", 0.2579, 0, 0.144], ["O", "8j", 0.0671, 0.2521, 0.3242]]}}, "notes_on_the_results": {"notes": ["Through its 7 O, Yb shares edges with 4 Yb, 3 Rh and 3 Os, and corners with 2 Yb, 1 Rh and 1 Os. Through its 6 O, Rh shares edges with 6 Yb, and corners with 2 Yb and 6 Os. Through its 6 O, Os shares edges with 6 Yb, and corners with 2 Yb and 6 Rh.", "With an open 4f shell on Yb, the crystal may really have a gap: in our tests r²SCAN left none in NaYbS₂, to which HSE06 gave 2.2 eV."]}, "run_times": {"relaxation_and_ground_state": ["The learned potential PET-MAD, first guess at the structure, which DFT may not use (10 atoms): 14 s on 4 vCPUs (AMD EPYC).", "Our DFT code, r²SCAN single point, 10 runs (10 atoms): from 12 s (72 k-points, spin-polarised) to 35 s (162 k-points, spin-polarised, light settings) on 4 vCPUs (Intel Xeon), summing to 3.6 min.", "Our DFT code, r²SCAN single point, 13 runs (spin-polarised): from 10 s (20 atoms, 81 k-points, light settings) to 35 s (20 atoms, 405 k-points) on 16 vCPUs, summing to 3.2 min.", "Our DFT code, r²SCAN relaxation, 2 runs (spin-polarised): 23 s (10 atoms, 336 k-points, 6 steps) and 44 s (20 atoms, 405 k-points, 5 steps) on 16 vCPUs (AMD EPYC).", "Our DFT code, r²SCAN single point with band energies, 2 runs (10 atoms, 810 k-points, spin-polarised): 18 s (bands at 16 k-points) and 21 s (bands at 476 k-points) on 16 vCPUs (AMD EPYC).", "Our DFT code, r²SCAN single point with density of states (10 atoms, 162 k-points, 1,296-point k-mesh for the density of states, spin-polarised): 12 s on 16 vCPUs (AMD EPYC).", "Our DFT code, r²SCAN+SOC single point with density of states (10 atoms, 162 k-points, 1,296-point k-mesh for the density of states): 33 s on 16 vCPUs (AMD EPYC).", "Together these used 1.8 vCPU-hours."]}}